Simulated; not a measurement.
{"formula": "CeCu2Zn3", "space_group": "P6/mmm", "property": "a calculation that gave no result", "of": {"calculation": "small strains"}, "method": {"name": "small strains, for the crystal as relaxed in r²SCAN", "program": "The DFT code for the ground state"}, "notes": ["The remaining notes are on the crystal's structure and ground state.", "r²SCAN leaves the 4f electron of trivalent Ce at the Fermi level, which can make an insulator a metal. A partly filled 4f shell has several states in r²SCAN, and a calculation can end in one that is up to 0.1 eV per atom above the lowest.", "r²SCAN can give a metal moments that are too large, or that the real one lacks, and can choose the wrong order."], "structure": {"cell": {"a": 5.199, "c": 4.198}, "sites": [["Ce", "1a", 0, 0, 0], ["Cu", "2c", "1/3", "2/3", 0], ["Zn", "3g", 0.5, 0, 0.5]], "relaxed_in": "r²SCAN", "starting_structure": "a measured one from the Crystallography Open Database"}, "ground_state": {"method": "r²SCAN", "program": "dft", "energy_above_hull_meV_per_atom": 0, "magnetic_order": "antiferromagnetic"}, "notes_on_the_results": {"notes": ["A strained cell's electrons did not reach self-consistency."]}, "run_times": {"this_calculation": ["r²SCAN relaxation in a fixed cell for the elastic constants, 4 runs (12 atoms, 1,260 k-points, spin-polarised, 3 steps): 4.2 to 7.8 min each on 16 vCPUs (AMD EPYC), summing to 23 min.", "r²SCAN relaxation in a fixed cell for the elastic constants, with its SCF unconverged, 10 runs (12 atoms, 1,260 k-points, spin-polarised): from 6.7 min to 14 min on 16 vCPUs (AMD EPYC), summing to 1.7 h.", "Together these used 34 vCPU-hours."]}}